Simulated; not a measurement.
{"material": "β-Al₁.₅In₀.₅O₃/β-Al₀.₂₅Ga₁.₇₅O₃ on β-Ga₂O₃(001)", "family": "junctions of β-Ga₂O₃'s alloys", "design": {"substrate": "beta-Ga2O3", "face": "001", "first": "beta-Al1.5In0.5O3", "second": "beta-Al0.25Ga1.75O3"}, "junction": "β-Al₁.₅In₀.₅O₃/β-Al₀.₂₅Ga₁.₇₅O₃ on β-Ga₂O₃(001)", "structure": "β-gallia", "substrate": "β-Ga₂O₃", "face": "(001)", "method": {"program": "dft", "version": "0.2.0 for most permittivities and relaxations of superlattices", "settings": "PAW at 520 eV. Each layer is relaxed in r²SCAN as a strained bulk crystal. Its band edges are those of a dielectric-dependent hybrid, which is PBE0 with its share of exact exchange set once to the inverse of the layer's electronic permittivity in r²SCAN. r²SCAN adds the shifts from a finer k-mesh and from spin–orbit coupling. The potentials at the atoms of an r²SCAN superlattice line up the two layers, whose middles are held while the interfaces relax, and the barriers are the mean of its two interfaces'."}, "check_against_measurements": {"summary": "The barrier for electrons was compared with 10 measured junctions of β-(Al,Ga)₂O₃ on β-Ga₂O₃ (Bhuiyan et al., 2020, 2021 and 2023; Wakabayashi et al., 2018), each a valence offset from photoemission plus measured gaps, with up to 52% Al, which was rounded to eighths. Its mean error was 0.07 eV in a value and 0.12 eV in a change between two junctions, but nine of the ten come from one laboratory and are uncertain by 0.15 to 0.2 eV, and four are on (100), which isn't offered here since its calculated value depends by up to 0.2 eV on where the alloy's cell is cut. The barrier for holes, on which the type of alignment rests, failed its check, and the face's effect, alloys with In or more Al, other substrates and the gaps are unchecked.", "properties": {"barrier for electrons": {"bar": "met", "least_change_taken_as_resolved": "0.2 eV"}}, "failed": {"barrier for holes": "an error in a change of 0.133 eV, against a bar of 0.06 and 0.125 for predicting no change"}}, "warnings": "An alloy is one small ordered cell, the interfaces are undoped, and the atoms don't vibrate. Whether a layer could be grown, or would relax its strain, separate or take another structure, is untested.", "definitions": "The barrier for electrons is the second layer's conduction edge less the first's, and that for holes is the first's valence edge less the second's. Of the four methods, the last is the result, and the only one that the check against measurements speaks of. The substrate only sets the lattice in the plane. Strain is positive under tension, against a lattice that in an alloy is interpolated linearly between calculated ones.", "barriers_from_the_first_layer_into_the_second_eV": {"r²SCAN": {"electrons": -0.562, "holes": 0.016}, "HSE06": {"electrons": -0.449, "holes": -0.017}, "dielectric-dependent hybrid": {"electrons": -0.585, "holes": -0.29}, "that hybrid with spin–orbit coupling": {"electrons": -0.585, "holes": -0.291}}, "calculated_alignment": "straddling (type I)", "layers": [{"material": "β-Al₁.₅In₀.₅O₃", "is_an_ordered_model_of_an_alloy": true, "strains_along_the_cell_vectors_in_the_plane_percent": [-0.24, 0.13], "principal_strains_in_the_plane_percent": [-0.24, 0.13], "strain_along_the_growth_percent": 0.71, "mean_bonds_A": {"In–O": 2.14, "Al–O": 1.969, "Al–O in tetrahedra": 1.774}, "electronic_permittivity_r2scan": 3.22, "share_of_exact_exchange": 0.311, "orbitals_of_the_edges_r2scan": {"valence": {"O 2p": 0.969, "Al 3p": 0.02}, "conduction": {"O 2s": 0.283, "O 2p": 0.092, "In 5s": 0.323, "In 5p": 0.02, "Al 3s": 0.275, "Al 3p": 0.008}}, "gap_eV": {"r²SCAN": 3.691, "HSE06": 4.75, "dielectric-dependent hybrid": 6.106, "that hybrid with spin–orbit coupling": 6.107}, "structure_before_relaxing_A": {"symbols": ["O", "O", "O", "O", "O", "O", "O", "O", "O", "O", "O", "O", "In", "Al", "In", "Al", "Al", "Al", "Al", "Al"], "cell": [[12.254, 0.0, 0.0], [0.0, 3.039, 0.0], [-1.300396, 0.0, 5.625467]], "positions": [[1.878866, 0.0, 0.618801], [8.005866, 1.5195, 0.618801], [5.743782, 0.0, 1.445745], [11.870782, 1.5195, 1.445745], [9.565785, 0.0, 2.458329], [3.438785, 1.5195, 2.458329], [1.387819, 0.0, 3.167138], [7.514819, 1.5195, 3.167138], [5.209822, 0.0, 4.179722], [-0.917178, 1.5195, 4.179722], [9.074737, 0.0, 5.006666], [2.947737, 1.5195, 5.006666], [7.679316, 0.0, 1.766397], [1.552316, 1.5195, 1.766397], [3.274288, 0.0, 3.859071], [9.401288, 1.5195, 3.859071], [10.884559, 0.0, 1.153221], [4.757559, 1.5195, 1.153221], [0.069045, 0.0, 4.472247], [6.196045, 1.5195, 4.472247]]}, "structure_after_relaxing_A": {"symbols": ["O", "O", "O", "O", "O", "O", "O", "O", "O", "O", "O", "O", "In", "Al", "In", "Al", "Al", "Al", "Al", "Al"], "cell": [[12.254, 0.0, 0.0], [0.0, 3.039, 0.0], [-1.246663, 0.0, 5.663421]], "positions": [[1.683482, 0.0, 0.548775], [8.047202, 1.5195, 0.525741], [5.556255, 0.0, 1.445821], [11.84022, 1.5195, 1.429477], [9.773254, 0.0, 2.567718], [3.308078, 1.5195, 2.236022], [1.234083, 0.0, 3.095703], [7.699259, 1.5195, 3.427398], [5.451082, 0.0, 4.217599], [-0.832883, 1.5195, 4.233943], [9.323855, 0.0, 5.114646], [2.960135, 1.5195, 5.13768], [7.696657, 0.0, 1.880711], [1.418769, 1.5195, 1.678308], [3.31068, 0.0, 3.78271], [9.588568, 1.5195, 3.985113], [10.962471, 0.0, 1.193935], [4.691113, 1.5195, 1.126756], [0.044866, 0.0, 4.469486], [6.316225, 1.5195, 4.536665]]}}, {"material": "β-Al₀.₂₅Ga₁.₇₅O₃", "is_an_ordered_model_of_an_alloy": true, "strains_along_the_cell_vectors_in_the_plane_percent": [0.46, 0.53], "principal_strains_in_the_plane_percent": [0.46, 0.53], "strain_along_the_growth_percent": -0.31, "mean_bonds_A": {"Al–O": 1.949, "Ga–O": 1.999, "Ga–O in tetrahedra": 1.846}, "electronic_permittivity_r2scan": 3.67, "share_of_exact_exchange": 0.272, "orbitals_of_the_edges_r2scan": {"valence": {"O 2p": 0.985, "Ga 4p": 0.006, "Ga 3d": 0.006}, "conduction": {"O 2s": 0.313, "O 2p": 0.026, "Al 3s": 0.04, "Ga 4s": 0.609, "Ga 4p": 0.011}}, "gap_eV": {"r²SCAN": 3.146, "HSE06": 4.284, "dielectric-dependent hybrid": 5.231, "that hybrid with spin–orbit coupling": 5.231}, "structure_before_relaxing_A": {"symbols": ["O", "O", "O", "O", "O", "O", "O", "O", "O", "O", "O", "O", "Al", "Ga", "Ga", "Ga", "Ga", "Ga", "Ga", "Ga"], "cell": [[12.254, 0.0, 0.0], [0.0, 3.039, 0.0], [-1.379751, 0.0, 5.600458]], "positions": [[1.870137, 0.0, 0.61605], [7.997137, 1.5195, 0.61605], [5.723388, 0.0, 1.439318], [11.850388, 1.5195, 1.439318], [9.531107, 0.0, 2.4474], [3.404107, 1.5195, 2.4474], [1.343142, 0.0, 3.153058], [7.470142, 1.5195, 3.153058], [5.150861, 0.0, 4.16114], [-0.976139, 1.5195, 4.16114], [9.004112, 0.0, 4.984407], [2.877112, 1.5195, 4.984407], [7.654398, 0.0, 1.758544], [1.527398, 1.5195, 1.758544], [3.219851, 0.0, 3.841914], [9.346851, 1.5195, 3.841914], [10.868291, 0.0, 1.148094], [4.741291, 1.5195, 1.148094], [0.005958, 0.0, 4.452364], [6.132958, 1.5195, 4.452364]]}, "structure_after_relaxing_A": {"symbols": ["O", "O", "O", "O", "O", "O", "O", "O", "O", "O", "O", "O", "Al", "Ga", "Ga", "Ga", "Ga", "Ga", "Ga", "Ga"], "cell": [[12.254, 0.0, 0.0], [0.0, 3.039, 0.0], [-1.396486, 0.0, 5.599711]], "positions": [[1.843575, 0.0, 0.601526], [7.944416, 1.5195, 0.662049], [5.793474, 0.0, 1.457774], [11.838712, 1.5195, 1.433347], [9.459689, 0.0, 2.403429], [3.411451, 1.5195, 2.442727], [1.345476, 0.0, 3.159349], [7.452186, 1.5195, 3.119068], [5.154377, -0.0, 4.171498], [-1.017407, 1.5195, 4.142018], [8.970772, 0.0, 4.974599], [2.899218, 1.5195, 5.010889], [7.633197, -0.0, 1.765073], [1.512568, 1.5195, 1.756513], [3.24458, 0.0, 3.853358], [9.325012, 1.5195, 3.817096], [10.842099, -0.0, 1.146138], [4.790543, 1.5195, 1.178612], [-0.018542, 0.0, 4.432052], [6.149741, 1.5195, 4.47]]}}], "superlattice": {"thicknesses_A": {"β-Al₀.₂₅Ga₁.₇₅O₃": 14.0, "β-Al₁.₅In₀.₅O₃": 14.2}, "atoms_held": [1, 4, 7, 10, 13, 16, 19, 21, 23, 25, 26, 28, 31, 34, 37, 39, 41, 44, 46, 48, 51, 53, 54, 56, 58, 60, 63, 66, 69, 72, 75, 78, 80, 82, 85, 88, 91, 93, 95, 98], "structure_before_relaxing_A": {"symbols": ["O", "O", "O", "O", "O", "O", "O", "O", "O", "O", "O", "O", "O", "O", "O", "O", "O", "O", "O", "O", "O", "O", "O", "O", "O", "O", "O", "O", "O", "O", "Al", "Al", "Al", "Ga", "Ga", "Ga", "Ga", "Ga", "Ga", "Ga", "Ga", "Ga", "Ga", "Ga", "Ga", "Ga", "Ga", "Ga", "Ga", "Ga", "O", "O", "O", "O", "O", "O", "O", "O", "O", "O", "O", "O", "O", "O", "O", "O", "O", "O", "O", "O", "O", "O", "O", "O", "O", "O", "O", "O", "O", "O", "In", "In", "Al", "Al", "In", "In", "In", "Al", "Al", "Al", "Al", "Al", "Al", "Al", "Al", "Al", "Al", "Al", "Al", "Al"], "cell": [[12.254, 0.0, 0.0], [0.0, 3.039, 0.0], [5.646128, 0.0, 28.15783]], "positions": [[1.843575, 0.0, 0.601526], [12.701089, 0.0, 6.201237], [11.304603, 0.0, 11.800948], [7.944416, 1.5195, 0.662049], [6.54793, 1.5195, 6.26176], [5.151444, 1.5195, 11.861471], [5.793474, 0.0, 1.457774], [4.396988, 0.0, 7.057485], [3.000502, 0.0, 12.657196], [11.838712, 1.5195, 1.433347], [10.442226, 1.5195, 7.033058], [9.04574, 1.5195, 12.632769], [9.459689, 0.0, 2.403429], [8.063203, 0.0, 8.00314], [6.666717, 0.0, 13.602851], [3.411451, 1.5195, 2.442727], [2.014965, 1.5195, 8.042438], [12.872479, 1.5195, 13.642149], [1.345476, 0.0, 3.159349], [12.20299, 0.0, 8.75906], [7.452186, 1.5195, 3.119068], [6.0557, 1.5195, 8.718779], [5.154377, 0.0, 4.171498], [3.757891, 0.0, 9.771209], [11.236593, 1.5195, 4.142018], [9.840107, 1.5195, 9.741729], [8.970772, 0.0, 4.974599], [7.574286, 0.0, 10.57431], [2.899218, 1.5195, 5.010889], [13.756732, 1.5195, 10.6106], [7.633197, 0.0, 1.765073], [6.236711, 0.0, 7.364784], [4.840225, 0.0, 12.964495], [1.512568, 1.5195, 1.756513], [12.370082, 1.5195, 7.356224], [10.973596, 1.5195, 12.955935], [3.24458, 0.0, 3.853358], [14.102094, 0.0, 9.453069], [9.325012, 1.5195, 3.817096], [7.928526, 1.5195, 9.416807], [10.842099, 0.0, 1.146138], [9.445613, 0.0, 6.745849], [8.049127, 0.0, 12.34556], [4.790543, 1.5195, 1.178612], [3.394057, 1.5195, 6.778323], [14.251571, 1.5195, 12.378034], [12.235458, 0.0, 4.432052], [10.838972, 0.0, 10.031763], [6.149741, 1.5195, 4.47], [4.753255, 1.5195, 10.069711], [9.822935, 0.0, 17.379763], [8.576272, 0.0, 23.043184], [3.932655, 1.5195, 17.356729], [14.939992, 1.5195, 23.02015], [13.695708, 0.0, 18.276809], [12.449045, 0.0, 23.94023], [7.725673, 1.5195, 18.260465], [6.47901, 1.5195, 23.923886], [5.658707, 0.0, 19.398706], [16.666044, 0.0, 25.062127], [11.447531, 1.5195, 19.06701], [10.200868, 1.5195, 24.730431], [10.620199, 0.0, 14.26327], [9.373536, 0.0, 19.926691], [8.126873, 0.0, 25.590112], [4.831375, 1.5195, 14.594965], [15.838712, 1.5195, 20.258386], [14.592049, 1.5195, 25.921807], [14.837198, 0.0, 15.385166], [13.590535, 0.0, 21.048587], [12.343872, 0.0, 26.712008], [8.553233, 1.5195, 15.40151], [7.30657, 1.5195, 21.064931], [6.059907, 1.5195, 26.728352], [6.455971, 0.0, 16.282213], [5.209308, 0.0, 21.945634], [16.216645, 0.0, 27.609055], [12.346251, 1.5195, 16.305247], [11.099588, 1.5195, 21.968668], [9.852925, 1.5195, 27.632089], [15.83611, 0.0, 18.711699], [14.589447, 0.0, 24.37512], [9.558222, 1.5195, 18.509296], [8.311559, 1.5195, 24.172717], [12.696796, 0.0, 14.950277], [11.450133, 0.0, 20.613698], [10.20347, 0.0, 26.277119], [6.720684, 1.5195, 15.15268], [5.474021, 1.5195, 20.816101], [16.481358, 1.5195, 26.479522], [6.847924, 0.0, 18.024923], [5.601261, 0.0, 23.688344], [12.830566, 1.5195, 17.957744], [11.583903, 1.5195, 23.621165], [9.430982, 0.0, 15.637053], [8.184319, 0.0, 21.300474], [6.937656, 0.0, 26.963895], [3.448341, 1.5195, 15.704232], [14.455678, 1.5195, 21.367653], [13.209015, 1.5195, 27.031074]]}, "structure_after_relaxing_A": {"symbols": ["O", "O", "O", "O", "O", "O", "O", "O", "O", "O", "O", "O", "O", "O", "O", "O", "O", "O", "O", "O", "O", "O", "O", "O", "O", "O", "O", "O", "O", "O", "Al", "Al", "Al", "Ga", "Ga", "Ga", "Ga", "Ga", "Ga", "Ga", "Ga", "Ga", "Ga", "Ga", "Ga", "Ga", "Ga", "Ga", "Ga", "Ga", "O", "O", "O", "O", "O", "O", "O", "O", "O", "O", "O", "O", "O", "O", "O", "O", "O", "O", "O", "O", "O", "O", "O", "O", "O", "O", "O", "O", "O", "O", "In", "In", "Al", "Al", "In", "In", "In", "Al", "Al", "Al", "Al", "Al", "Al", "Al", "Al", "Al", "Al", "Al", "Al", "Al"], "cell": [[12.254, 0.0, 0.0], [0.0, 3.039, 0.0], [5.646128, 0.0, 28.15783]], "positions": [[1.765373, -0.0, 0.503037], [12.701089, 0.0, 6.201237], [11.255594, -0.0, 11.803906], [7.94864, 1.5195, 0.667946], [6.54793, 1.5195, 6.26176], [5.199708, 1.5195, 11.907251], [5.821336, 0.0, 1.476975], [4.396988, 0.0, 7.057485], [3.075909, 0.0, 12.709232], [11.833209, 1.5195, 1.480273], [10.442226, 1.5195, 7.033058], [8.996625, 1.5195, 12.589994], [9.470109, 0.0, 2.401458], [8.063203, 0.0, 8.00314], [6.729936, 0.0, 13.716472], [3.390246, 1.5195, 2.436087], [2.014965, 1.5195, 8.042438], [12.88904, 1.5195, 13.504752], [1.341983, -0.0, 3.1425], [12.20299, 0.0, 8.75906], [7.462055, 1.5195, 3.13117], [6.0557, 1.5195, 8.718779], [5.146494, -0.0, 4.162413], [3.757891, 0.0, 9.771209], [11.233128, 1.5195, 4.166573], [9.840107, 1.5195, 9.741729], [8.970772, 0.0, 4.974599], [7.546597, -0.0, 10.571471], [2.899218, 1.5195, 5.010889], [13.784446, 1.5195, 10.609121], [7.655881, 0.0, 1.786616], [6.236711, 0.0, 7.364784], [4.937358, 0.0, 13.049167], [1.509512, 1.5195, 1.689304], [12.370082, 1.5195, 7.356224], [10.888871, 1.5195, 12.944275], [3.215733, -0.0, 3.850169], [14.102094, 0.0, 9.453069], [9.336325, 1.5195, 3.821937], [7.928526, 1.5195, 9.416807], [10.863136, 0.0, 1.143337], [9.445613, 0.0, 6.745849], [8.007433, -0.0, 12.351587], [4.811852, 1.5195, 1.243794], [3.394057, 1.5195, 6.778323], [14.343101, 1.5195, 12.342063], [12.235458, 0.0, 4.432052], [10.831973, -0.0, 10.029596], [6.149741, 1.5195, 4.47], [4.771514, 1.5195, 10.096923], [9.794609, -0.0, 17.374479], [8.576272, 0.0, 23.043184], [3.982912, 1.5195, 17.349283], [14.939992, 1.5195, 23.02015], [13.695708, 0.0, 18.276809], [12.441779, -0.0, 23.936287], [7.725673, 1.5195, 18.260465], [6.481417, 1.5195, 23.936416], [5.658707, 0.0, 19.398706], [16.656226, -0.0, 25.038274], [11.447531, 1.5195, 19.06701], [10.213139, 1.5195, 24.754004], [10.670482, 0.0, 14.354702], [9.373536, 0.0, 19.926691], [8.14214, 0.0, 25.591469], [4.806222, 1.5195, 14.431224], [15.838712, 1.5195, 20.258386], [14.57341, 1.5195, 25.924366], [14.890355, 0.0, 15.440604], [13.590535, 0.0, 21.048587], [12.38007, 0.0, 26.754122], [8.499481, 1.5195, 15.351884], [7.30657, 1.5195, 21.064931], [6.0474, 1.5195, 26.733487], [6.408414, -0.0, 16.266714], [5.209308, 0.0, 21.945634], [16.160165, -0.0, 27.506306], [12.329635, 1.5195, 16.339019], [11.099588, 1.5195, 21.968668], [9.872854, 1.5195, 27.679584], [15.83611, 0.0, 18.711699], [14.55576, -0.0, 24.37865], [9.558222, 1.5195, 18.509296], [8.326675, 1.5195, 24.181589], [12.782721, 0.0, 15.024344], [11.450133, 0.0, 20.613698], [10.231424, 0.0, 26.32155], [6.636557, 1.5195, 15.123731], [5.474021, 1.5195, 20.816101], [16.471995, 1.5195, 26.407895], [6.835172, -0.0, 18.018022], [5.601261, 0.0, 23.688344], [12.83688, 1.5195, 17.973987], [11.583903, 1.5195, 23.621165], [9.392148, -0.0, 15.643315], [8.184319, 0.0, 21.300474], [6.943321, -0.0, 26.941497], [3.520727, 1.5195, 15.671373], [14.455678, 1.5195, 21.367653], [13.23431, 1.5195, 27.118478]]}}, "run_times": ["r²SCAN relaxation of a strained layer in the DFT code, 2 runs (20 atoms): 19 to 27 s each on 16 vCPUs (AMD EPYC).", "r²SCAN bands and permittivity of a strained layer in the DFT code, 2 runs (20 atoms): 83 s each on 16 vCPUs (AMD EPYC, Intel Xeon).", "r²SCAN, HSE06, dielectric-dependent hybrid and spin–orbit levels of a strained layer in the DFT code, 2 runs (20 atoms): 45 to 134 s each on 16 vCPUs (AMD EPYC, Intel Xeon).", "r²SCAN relaxation of the superlattice (100 atoms): 61 s on 16 vCPUs (AMD EPYC)."]}